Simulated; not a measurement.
{"material": "amorphous Fe₄₉Co₂₇Ta₁₈B₆", "nominal_atomic_percent": {"B": 6.0, "Co": 27.0, "Fe": 49.0, "Ta": 18.0}, "how_its_cells_were_made": "The learned potential PET-OMat-S 1.0 cooled 4 melts of about 100 atoms (starting temperature 3600 to 4200 K) at 99 to 110 K/ps, with its pressure corrected to DFT's, to 45% of their starting temperature, and then to 300 K in a few ps. VASP, in r²SCAN at one k-point, with collinear spin from a ferromagnetic start, then relaxed each glass's atoms and volume at 0 K. So fast a quench leaves more disorder than a real glass has, and the composition may really crystallise or unmix.", "cell": "Number 4 of 4. One cell's values scatter about the glass's.", "atoms_in_the_cell": {"B": 6, "Co": 28, "Fe": 50, "Ta": 18}, "structure": {"method": "A learned potential's quench, relaxed in r²SCAN by VASP.", "cubic_cell_side_angstrom": 10.79, "positions_angstrom": {"B": [[9.58, 0.07, 3.21], [6.45, 10.76, 10.14], [7.3, 8.13, 2.47], [7.81, 0.42, 6.51], [1.03, 8.14, 7.61], [4.45, 0.33, 1.46]], "Co": [[5.0, 9.6, 0.28], [9.36, 4.34, 7.92], [3.9, 5.39, 4.57], [8.0, 9.35, 7.28], [7.29, 4.84, 1.65], [6.47, 8.91, 9.22], [5.33, 2.88, 1.28], [3.72, 5.8, 9.95], [4.14, 10.36, 8.8], [7.5, 9.36, 0.68], [0.68, 10.65, 1.62], [4.36, 10.66, 6.42], [1.93, 6.18, 0.64], [4.57, 7.9, 5.12], [6.11, 6.05, 5.76], [0.72, 5.03, 7.11], [10.34, 9.13, 8.56], [6.44, 10.32, 5.35], [10.63, 7.62, 4.06], [0.12, 5.2, 4.33], [6.39, 0.62, 1.24], [10.71, 6.97, 10.48], [4.67, 1.25, 10.38], [0.72, 2.07, 0.31], [2.45, 1.04, 3.49], [1.4, 3.85, 1.64], [1.96, 6.54, 8.57], [0.91, 9.47, 6.06]], "Fe": [[9.35, 5.88, 5.78], [1.92, 10.62, 8.04], [1.61, 8.51, 9.73], [2.49, 1.85, 9.53], [7.5, 10.33, 3.04], [3.1, 9.7, 4.74], [7.73, 4.18, 5.83], [5.84, 6.68, 3.29], [6.95, 4.17, 8.13], [2.01, 5.59, 3.13], [0.88, 2.49, 7.93], [2.98, 9.91, 2.29], [3.88, 6.39, 7.06], [1.02, 8.14, 1.81], [3.89, 2.53, 5.07], [5.87, 4.66, 10.54], [3.24, 3.68, 0.15], [2.81, 1.58, 1.33], [3.11, 7.65, 3.22], [3.04, 8.65, 7.2], [8.92, 3.97, 3.55], [1.65, 3.31, 4.07], [2.43, 4.05, 6.06], [8.35, 6.29, 3.46], [8.55, 7.93, 9.63], [9.87, 8.15, 6.41], [3.5, 7.89, 0.83], [6.28, 0.25, 8.04], [10.3, 6.58, 8.26], [7.51, 2.44, 2.22], [8.29, 2.19, 7.55], [9.68, 2.33, 9.45], [5.62, 8.51, 7.11], [2.79, 4.22, 8.37], [0.74, 9.94, 3.83], [4.86, 4.26, 6.72], [5.37, 9.09, 2.74], [5.68, 6.12, 8.67], [10.06, 9.15, 0.24], [2.59, 10.37, 10.74], [9.44, 3.35, 0.98], [9.35, 8.92, 2.55], [8.61, 7.15, 1.16], [4.88, 3.18, 9.02], [3.58, 1.92, 7.42], [8.48, 10.65, 9.31], [4.16, 8.02, 9.25], [0.28, 0.25, 9.77], [9.21, 10.01, 5.06], [3.61, 3.27, 2.86]], "Ta": [[6.13, 7.2, 0.41], [10.09, 0.44, 7.12], [4.3, 5.39, 1.8], [9.11, 0.68, 0.97], [6.08, 3.94, 3.89], [7.17, 2.27, 10.15], [8.27, 1.62, 4.56], [7.47, 8.16, 4.85], [6.07, 2.1, 6.31], [0.6, 4.44, 9.9], [5.3, 1.04, 3.56], [10.31, 3.19, 5.81], [1.73, 6.91, 5.63], [10.36, 5.55, 1.8], [8.49, 5.25, 10.14], [1.7, 1.22, 5.75], [7.77, 6.74, 7.53], [10.72, 2.05, 2.96]]}}, "density": {"method": "The volume that VASP's r²SCAN gave after the learned potential's quench.", "known_error": "Against 31 measured amorphous metals it was 3% high on average, and its root-mean-square error in a change was 9%.", "g_per_cm3": 10.3}}